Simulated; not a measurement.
{"formula": "Bi12GeO20", "space_group": "I23", "property": "surface energy and band edges", "of": {"face": "(1 0 0)", "termination": "half a plane of O, with 2 O at 0.56 Å beneath it as cut"}, "method": {"name": "r²SCAN on a slab, with HSE06 for the band edges that are marked so", "program": "dft", "known_error": "In our tests on ten faces, ionisation energies were on average 0.4 eV off in HSE06 and 0.8 in r²SCAN, and up to 1.1 and 1.7 too low (MgO), and seven faces' affinities 0.3 and 0.4 eV off on average, and up to 0.9 and 1.2; the surface energy is untested."}, "notes": ["The cut leaves half of one plane on each side, and a face that ends in a whole plane can have very different values.", "The cut breaks 17.3 Bi–O (2.08 to 2.64 Å) bonds per nm², for the two new faces together.", "The slab is bare and stoichiometric. A learned potential (PET-OMat) chose its cut and starting positions, from which r²SCAN relaxed it, with its middle held. A reconstruction may have been missed.", "The remaining notes are on the crystal's structure and ground state.", "With spin–orbit coupling a gap in r²SCAN is usually too narrow, so it needn't be nearer the real one than the gap without."], "caution": "Some of these results are doubtful; see the notes after them.", "values": {"surface_energy_J_per_m2": 0.7, "ionisation_energy_eV": 4.99, "electron_affinity_eV": 2.05, "ionisation_energy_hse06_eV": 5.43, "electron_affinity_hse06_eV": 1.8, "gap_at_face_eV": 2.94, "tensile_surface_stress_averaged_over_directions_N_per_m": -0.4, "outer_atoms_move_out_from_slab_middle_A": {"O": {"least": -1.92, "greatest": -0.18}}}, "structure": {"cell": {"a": 10.191}, "sites": [["Bi", "24f", 0.0165, 0.1762, 0.6813], ["Ge", "2a", 0, 0, 0], ["O", "8c", 0.1004, 0.1004, 0.1004], ["O", "8c", 0.3049, 0.3049, 0.3049], ["O", "24f", 0.0127, 0.3663, 0.2514]], "relaxed_in": "r²SCAN", "starting_structure": "a measured one from the Crystallography Open Database", "slab": {"atoms": 132, "thickness_A": 20.4, "surface_cell": {"a": 10.19, "b": 10.19, "gamma": 90.0}}}, "ground_state": {"method": "r²SCAN", "program": "dft", "energy_above_hull_meV_per_atom": 0, "magnetic_order": "none"}, "notes_on_the_results": {"notes": ["Relaxing forms new Bi–O bonds of 2.04 Å in place of severed ones.", "It moves O atoms by up to 2.7 Å, so the values are of a face that has rearranged, and may no longer end as it was cut.", "The values leave out spin–orbit coupling, which takes the crystal's gap from 2.94 to 2.62 eV, and can move both band edges.", "Another cut of this face, which the learned potential puts about as low or lower, wasn't calculated to the end or failed a check.", "The remaining notes are on the crystal's structure and ground state.", "The ground state's band edges weren't searched for again with spin–orbit coupling, so its gap with that may be too wide.", "Without spin–orbit coupling, a wide gap in r²SCAN of an oxide of Bi is typically within about 10% of the measured edge of absorption."]}, "run_times": {"this_property": ["The learned potential PET-OMat, first guess at the structure, which DFT may not use (33 atoms): 11 s on 4 vCPUs (AMD EPYC).", "The learned potential PET-OMat, screening and relaxations of candidate slabs, 5 runs: from 9 s (at most 128 atoms) to 9.4 min (at most 200 atoms, 5 faces) on 16 vCPUs, summing to 21 min.", "r²SCAN relaxation in a fixed cell, 8 runs (cell with vacuum): from 33 s (66 atoms, 4 k-points, 7 steps) to 2.7 min (198 atoms, 2 k-points, 7 steps) on 16 vCPUs (AMD EPYC), summing to 13 min.", "r²SCAN single point, 12 runs (cell with vacuum): from 18 s (66 atoms, 4 k-points) to 2.2 min (198 atoms, 4 k-points) on 16 vCPUs, summing to 11 min.", "r²SCAN single point, 3 runs (33 atoms): from 48 s (20 k-points) to 88 s (36 k-points) on 4 vCPUs (AMD EPYC), summing to 3.3 min.", "r²SCAN single point with band energies, 4 runs (cell with vacuum): from 2.0 min (99 atoms, 9 k-points, bands at 13 k-points) to 7.2 min (198 atoms, 4 k-points, bands at 10 k-points) on 16 vCPUs (AMD EPYC), summing to 16 min.", "r²SCAN single point with band energies (33 atoms, 3×3×3 k-mesh, bands at 1 k-point): 21 s on 4 vCPUs (AMD EPYC).", "HSE06 single point with band energies (33 atoms, 3×3×3 k-mesh, bands at 2 k-points): 2.2 min on 16 vCPUs (Intel Xeon).", "HSE06 single point, 2 runs (cell with vacuum): 42 min (99 atoms, 4 k-points) and 66 min (132 atoms, 2 k-points) on 32 vCPUs (Intel Xeon).", "HSE06 single point (66 atoms, 4 k-points, cell with vacuum): 29 min on 16 vCPUs (AMD EPYC).", "Together these used 82 vCPU-hours.", "These runs were for 4 cuts of its faces together."]}}